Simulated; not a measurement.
{"formula": "CsPb2Br5", "space_group": "I4/mcm", "property": "the band gap in LAK, TASK, mTASK or HLE17, semilocal stand-ins for a hybrid", "method": {"name": "a meta-GGA made for gaps, starting from the crystal as relaxed in r²SCAN+rVV10", "program": "VASP 6.6.1", "settings": {"functional": "LAK"}, "run_in": "LAK", "in_general": "Each meta-GGA is self-consistent on the ground state's structure and magnetic order, without spin–orbit coupling. Against measured gaps, our mean signed errors for s–p semiconductors and for insulators over 4.5 eV were: TASK +0.1 and −0.5 eV, mTASK +0.4 and +0.5, LAK −0.2 and −2.4, HLE17 −0.3 and −1.7, and r²SCAN −0.6 and −2.5. All were low for oxides with empty d shells, and TASK averaged −0.7 in oxides and fluorides. VASP gives the levels, and our own scripts find the band edges. Any check in GPAW calls Libxc through a wrapper of our own for LAK and HLE17, and makes some of its PAW files afresh."}, "values": {"band_gap_in_LAK_in_eV": 3.66, "excess_of_the_least_direct_gap_over_the_band_gap_in_LAK_in_eV": 0.22}, "structure": {"cell": {"a": 8.452, "c": 14.983}, "sites": [["Cs", "4a", 0, 0, 0.25], ["Pb", "8h", 0.1653, 0.6653, 0], ["Br", "4c", 0, 0, 0], ["Br", "16l", 0.1527, 0.6527, 0.3691]], "relaxed_in": "r²SCAN+rVV10", "starting_structure": "a calculated one from the Materials Project"}, "notes_on_the_results": {"notes": ["Band gap in LAK, by VASP, on the structure that r²SCAN+rVV10 gave: 3.66 eV, indirect, from a point near k = (0.5, 0, 0) to the zone-boundary point k = (0, 0, 1). The least direct gap is 3.88 eV, at a point near k = (0.07, 0.07, 1). Here k is in the reciprocal axes of the conventional cell.", "Band gap in r²SCAN+rVV10 itself, by our DFT code in the ground state: 3.40 eV, indirect, from a point near k = (0.53, 0, 0.02) to the zone-boundary point k = (0, 0, 1)."]}, "run_times": {"this_calculation": ["VASP, LAK ground state and band-edge search (16 atoms, 16 k-points): 16 min on 16 vCPUs (AMD EPYC)."]}}